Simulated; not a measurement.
{"formula": "Tl2CaNb2O7", "space_group": "C2/m", "property": "Bader charges", "method": {"name": "r²SCAN+rVV10, with Bader's analysis of the density", "program": "our DFT code", "known_error": "In our tests on over 100 crystals, our DFT code's and VASP's mean charges of an element differed by 0.01 e in the median, and by about 0.3 e at most, in perchlorates, where our DFT code's match a calculation with all the electrons."}, "notes": ["Sites are numbered by element in the order of the structure's list, and are given only where an element's atoms differ by 0.05 e or more.", "A Bader charge is not an oxidation state: in a salt it's usually smaller, and in an alloy it also counts how the atoms share the space.", "Our own script averages the atoms' charges, and gives any maximum of the density on a bond between two like atoms of a non-metal or metalloid to those atoms.", "The values leave out spin–orbit coupling.", "The remaining notes are on the crystal's structure and ground state.", "The gap in r²SCAN+rVV10 is typically 20 to 30% too narrow, by our tests."], "structure": {"cell": {"a": 5.611, "b": 5.578, "c": 11.419, "beta": 100.61}, "sites": [["Tl", "4i", 0.1894, 0, 0.3949], ["Ca", "2a", 0, 0, 0], ["Nb", "4i", 0.4168, 0, 0.818], ["O", "2b", 0, 0.5, 0], ["O", "4i", 0.38, 0, 0.652], ["O", "8j", 0.1931, 0.2536, 0.8385]], "relaxed_in": "r²SCAN+rVV10", "starting_structure": "a calculated one from the Alexandria database"}, "values": {"mean_charges_e": {"Tl": 0.75, "Ca": 1.66, "Nb": 2.87, "O": -1.27}, "charges_of_unlike_sites_e": {"O1": -1.35, "O2": -1.19, "O3": -1.29}, "mean_basin_volumes_Å3": {"Tl": 26.0, "Ca": 12.2, "Nb": 8.8, "O": 13.4}}, "ground_state": {"method": "r²SCAN+rVV10", "program": "our DFT code", "energy_above_hull_meV_per_atom": 18, "magnetic_order": "none"}, "run_times": {"this_property": ["Our DFT code, r²SCAN+rVV10 single point with Bader charges (12 atoms, 256 k-points): 14 s on 16 vCPUs (Intel Xeon)."]}}